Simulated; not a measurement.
{"formula": "LiWO3", "space_group": "C2/m", "property": "band gap", "method": {"name": "HSE06, without phonons or spin–orbit coupling, but for the values that name the coupling", "program": "dft", "known_error": "In our tests on 25 oxides of early transition metals to which it gave 2 to 4 eV, HSE06 missed the measured gap, mostly an edge of absorption, by 0.4 eV on average, and was usually too wide."}, "notes": ["Coordinates of k are in the reciprocal axes of the conventional cell.", "The remaining notes are on the crystal's structure and ground state.", "A U works against bonds between atoms of Mo or W, and favours moments in their place. There are such bonds in this crystal, whose energy above the hull may therefore be much too high, unless the competing phases have them too."], "structure": {"cell": {"a": 5.123, "b": 8.638, "c": 5.471, "beta": 110.61}, "sites": [["Li", "4i", 0.1578, 0, 0.3623], ["W", "4g", 0, 0.3509, 0], ["O", "4i", 0.2558, 0, 0.7424], ["O", "8j", 0.233, 0.3238, 0.8016]], "relaxed_in": "r²SCAN+U (U = 3 eV on W)", "starting_structure": "a calculated one from the Alexandria database"}, "values": {"band_gap_eV": 2.24, "gap_type": "indirect", "valence_top_at": "zone-boundary point k = (0, 0, 0.5)", "conduction_bottom_at": "zone-boundary point k = (0.5, 0.5, −0.5)", "least_direct_gap_eV": 2.32, "least_direct_gap_at": "zone-boundary point k = (0, 0, 0.5)", "band_gap_with_spin_orbit_eV": 2.22}, "ground_state": {"method": "r²SCAN+U", "program": "dft", "energy_above_hull_meV_per_atom": 58, "band_gap_eV": 1.93, "band_gap_with_spin_orbit_eV": 1.89, "magnetic_order": "none"}, "notes_on_the_results": {"notes": ["The gap with spin–orbit coupling is HSE06's, less the 0.02 eV that the coupling takes from the gap in r²SCAN on this structure."]}, "run_times": {"this_property": ["HSE06 single point with band energies (10 atoms, 84 k-points, bands at 2 k-points): 42 s on 16 vCPUs (Intel Xeon).", "r²SCAN single point, 2 runs (10 atoms): 6 s (84 k-points) and 15 s (360 k-points) on 4 vCPUs (Intel Xeon).", "r²SCAN single point with band energies, 3 runs (10 atoms, 84 k-points): from 10 s (bands at 24 k-points) to 16 s (bands at 152 k-points) on 4 vCPUs (Intel Xeon), summing to 36 s.", "r²SCAN+SOC single point with band energies (10 atoms, 84 k-points, with a search for the band edges over many further k-points): 53 s on 16 vCPUs (Intel Xeon).", "Together these used 29 vCPU-minutes.", "Of these, the runs added for a hybrid functional (methods run: HSE06) used 11 vCPU-minutes.", "Of these, the runs added for a study of the band edges with spin–orbit coupling (methods run: r²SCAN, r²SCAN+SOC) used 18 vCPU-minutes.", "A calculation may also rest on runs that weren't added for it."]}}